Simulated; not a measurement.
{"formula": "CoIrAl2", "space_group": "Fm-3m", "property": "altermagnetism and spin splitting", "method": {"name": "r²SCAN", "program": "dft", "known_error": "Its classing of a given order agreed with a second analysis for all 137 antiferromagnets in our tests, so it is as sure as the calculated order and structure."}, "notes": ["The values leave out spin–orbit coupling.", "The remaining notes are on the crystal's structure and ground state.", "r²SCAN can give a metal moments that are too large, or that the real one lacks, and can choose the wrong order."], "values": {"is_altermagnet": false, "largest_spin_moment_within_a_sphere_μB": 0.93}, "structure": {"cell": {"a": 5.865}, "sites": [["Co", "4a", 0, 0, 0], ["Ir", "4b", 0.5, 0.5, 0.5], ["Al", "8c", 0.25, 0.25, 0.25]], "relaxed_in": "r²SCAN", "starting_structure": "a calculated one from the Materials Project"}, "ground_state": {"method": "r²SCAN", "program": "dft", "energy_above_hull_meV_per_atom": 0, "magnetic_order": "antiferromagnetic"}, "notes_on_the_results": {"notes": ["In the calculated order, spins are opposed in 2/3 of the Co–Co pairs at 4.15 Å and in none at 5.87 Å. The real crystal's pattern can be another.", "It isn't an altermagnet, since a translation takes one spin's atoms to the other's, which makes the two spins' bands the same at every k-point. None of the orders that were searched is one."]}}